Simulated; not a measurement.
{"formula": "Y2O3", "space_group": "Ia-3", "property": "a dopant's or impurity's charge states, levels and formation energy", "of": {"defect": "interstitial W"}, "series": ["Guests between the atoms in Y2O3 (Ia-3)", "W between the atoms in different crystals"], "results": {"r²SCAN": {"method": {"name": "r²SCAN supercell at one k-point, searched from several starting structures in PBEsol, with more supplied afterwards, corrected for its size, and set against HSE06's band edges, with the energies of the states that are stable or nearly so from a larger supercell of 160 atoms", "program": "VASP 6.6.1 for the supercells and the alignment of the band edges, and our DFT code for the host's permittivities, gap in HSE06 and competing phases, with our own scripts for the search, the relaxations and the size correction", "known_error": "As it's run here, against 10 measured levels of interstitials (all in Si or Ge), this method was 0.08 eV off on average, or 7% of the gap (18% at worst), where guessing mid-gap is 27% off. Any that it didn't find in the gap (2) count as at its edge. That passed our mark. As it's run here, against 33 measured levels of 4d and 5d metals on a site (21 in Si or Ge), this method was 0.18 eV off on average, or 14% of the gap (35% at worst), and mostly too high, where guessing mid-gap is 26% off. Any that it didn't find in the gap (5) count as at its edge. That passed our mark. The tests of the method as it's run here weren't blind: the calculation, and our rules for which values count, were refined after results on those cases had been seen, though nothing was fitted to them. Formation energies were checked only for 8 interstitial 3d metals in Si, and were 0.43 eV (16%) from measured ones on average, and mostly too low.", "formation_energies": "They are VASP's, all lowered by 0.16 eV, which is our DFT code's difference from it on single points at a charge of +3, each with its own elements. That is because VASP's PAW files here are lighter. At a charge of +6 the shifted energy still lies about 0.31 eV above our DFT code's."}, "values": {"host_band_gap_in_HSE06_eV": 5.65, "stable_charges": [6, 5, 4, 3, 2, 1, 0], "further_charges_may_be_stable": true, "transition_levels": [{"charges": "+6/+5", "above_valence_band_eV": 1.5, "below_conduction_band_eV": 4.15}, {"charges": "+5/+4", "above_valence_band_eV": 1.86, "below_conduction_band_eV": 3.79}, {"charges": "+4/+3", "above_valence_band_eV": 1.92, "below_conduction_band_eV": 3.74}, {"charges": "+3/+2", "above_valence_band_eV": 3.14, "below_conduction_band_eV": 2.52}, {"charges": "+2/+1", "above_valence_band_eV": 3.36, "below_conduction_band_eV": 2.3}, {"charges": "+1/0", "above_valence_band_eV": 4.24, "below_conduction_band_eV": 1.41}], "formation_energy_with_fermi_level_at_valence_band_top_eV": {"+6": -9.39, "+5": -7.89, "+4": -6.03, "+3": -4.12, "+2": -0.98, "+1": 2.38, "0": 6.62}, "formation_energy_with_fermi_level_in_mid_gap_eV": 4.36, "growth_for_these_energies": {"favours_the_defect": "most", "chemical_potentials_from_elements_at_0_K_eV": {"W": 0.0}, "in_equilibrium_with": ["elemental W"]}, "unpaired_electrons": {"+6": 0, "+5": 1, "+4": 2, "+3": 3, "+2": 2, "+1": 1, "0": 0}, "capture_of_a_carrier": {"charge_before": 2, "captures": "hole", "zero_phonon_line_eV": 3.14, "relaxation_energy_eV": 0.87, "mean_phonon_energy_meV": 60, "huang_rhys_factor": 14.6, "classical_barrier_to_nonradiative_capture_eV": 1.49, "emission_peak_if_radiative_eV": 2.27, "emission_width_at_300_K_eV": 0.59}}, "bader_charges": {"method": "Bader's partition of r²SCAN's density in our DFT code, on VASP's structures and spins, in units of e. They are usually much smaller than formal charges.", "by_the_cell's_charge": {"+6": {"guest": 3.03, "nearest_neighbours": [{"element": "O", "count": 6, "mean_charge": -1.29, "in_the_perfect_crystal": -1.47}]}, "+5": {"guest": 2.68, "nearest_neighbours": [{"element": "O", "count": 6, "mean_charge": -1.34, "in_the_perfect_crystal": -1.47}]}, "+4": {"guest": 2.27, "nearest_neighbours": [{"element": "O", "count": 6, "mean_charge": -1.38, "in_the_perfect_crystal": -1.47}]}, "+3": {"guest": 1.81, "nearest_neighbours": [{"element": "O", "count": 6, "mean_charge": -1.41, "in_the_perfect_crystal": -1.47}]}, "+2": {"guest": 1.4, "nearest_neighbours": [{"element": "O", "count": 6, "mean_charge": -1.42, "in_the_perfect_crystal": -1.47}]}, "+1": {"guest": 1.01, "nearest_neighbours": [{"element": "O", "count": 6, "mean_charge": -1.43, "in_the_perfect_crystal": -1.47}]}, "0": {"guest": 0.56, "nearest_neighbours": [{"element": "Y", "count": 6, "mean_charge": 2.09, "in_the_perfect_crystal": 2.21}, {"element": "O", "count": 6, "mean_charge": -1.43, "in_the_perfect_crystal": -1.47}]}}}, "second_code": {"method": "Our DFT code repeated the stable states in r²SCAN as single points on VASP's structures and spins, with its own PAW files and its own energies of the elements. It then searched each for a lower electronic state, with the spin free and the atoms held. The structures, the band edges, any change in a larger supercell and any hydrogen-like estimate are taken from the first calculation, so those aren't checked.", "levels_above_valence_band": {"(+6/+5)": {"VASP_eV": 1.5, "dft_eV": 1.63, "difference_as_percent_of_the_gap": 2.2}, "(+5/+4)": {"VASP_eV": 1.86, "dft_eV": 1.94, "difference_as_percent_of_the_gap": 1.4}, "(+4/+3)": {"VASP_eV": 1.92, "dft_eV": 2.02, "difference_as_percent_of_the_gap": 1.8}, "(+3/+2)": {"VASP_eV": 3.14, "dft_eV": 3.2, "difference_as_percent_of_the_gap": 1.1}, "(+2/+1)": {"VASP_eV": 3.36, "dft_eV": 3.4, "difference_as_percent_of_the_gap": 0.8}, "(+1/0)": {"VASP_eV": 4.24, "dft_eV": 4.26, "difference_as_percent_of_the_gap": 0.2}}, "formation_energy_from_the_elements_in_mid_gap": {"VASP_eV": 4.52, "dft_eV": 4.36, "difference_as_percent": -3.5}, "search_by_charge": {"+6": "It found no state more than 0.05 eV lower.", "+5": "It found no state more than 0.05 eV lower.", "+4": "It found no state more than 0.05 eV lower.", "+3": "It found no state more than 0.05 eV lower.", "+2": "It found no state more than 0.05 eV lower.", "+1": "It found no state more than 0.05 eV lower.", "0": "It found no state more than 0.05 eV lower."}}, "g0w0": {"method": "Our DFT code ran G₀W₀ from r²SCAN, without spin–orbit coupling, on the host's own cell, with a k-mesh of 2×2×2, and on the defect's closed shells, with the supercell's 80 sites and one k-point. A closed shell's quasiparticle gives the level with the atoms held, and our own code corrects that for the cell's size, taking its charge as a point. VASP's energy of the relaxation that follows is added where an electron leaves, and subtracted where one arrives. A level that takes several electrons at once is the mean of its steps. These levels weren't converged in the cell's size or checked against measurements, and a d or f level can depend strongly on the functional from which G₀W₀ starts.", "host's_gap_eV": 6.19, "levels": {"(+6/+5)": {"r²SCAN's_level_as_percent_of_HSE06's_gap": 27, "G₀W₀'s_level_above_its_valence_band_eV": 1.67, "as_percent_of_its_gap": 27, "steps": [{"from_charge": 6, "to_charge": 5, "G₀W₀'s_level_with_the_atoms_held_eV": 2.7, "r²SCAN's_relaxation_energy_eV": 1.02, "change_in_a_larger_supercell_eV": -0.01}]}, "(+1/0)": {"r²SCAN's_level_as_percent_of_HSE06's_gap": 75, "G₀W₀'s_level_above_its_valence_band_eV": 4.49, "as_percent_of_its_gap": 73, "steps": [{"from_charge": 0, "to_charge": 1, "G₀W₀'s_level_with_the_atoms_held_eV": 3.72, "r²SCAN's_relaxation_energy_eV": 0.79, "change_in_a_larger_supercell_eV": -0.02}]}}}}, "HSE06": {"method": {"name": "HSE06 supercell at one k-point, with the atoms relaxed from where r²SCAN left them after a search in PBEsol, and from the structures that were supplied afterwards, and corrected for its size, with r²SCAN's changes of energy in a larger supercell of 160 atoms", "program": "Our DFT code, after the semilocal runs in VASP 6.6.1, with our own scripts for the search, the relaxations and the size correction", "known_error": "As it's run here, against 9 measured levels of interstitials (all in Si or Ge), this method was 0.13 eV off on average, or 12% of the gap (28% at worst), where guessing mid-gap is 26% off. Any that it didn't find in the gap (2) count as at its edge. That missed our pass mark, since it lacked over a fifth of the levels. It gave no value for 1 more. As it's run here, against 33 measured levels of 4d and 5d metals on a site (21 in Si or Ge), this method was 0.12 eV off on average, or 10% of the gap (32% at worst), and mostly too high, where guessing mid-gap is 26% off. Any that it didn't find in the gap (6) count as at its edge. That passed our mark. The tests of the method as it's run here weren't blind: the calculation, and our rules for which values count, were refined after results on those cases had been seen, though nothing was fitted to them."}, "values": {"host_band_gap_eV": 5.65, "stable_charges": [6, 5, 4, 3, 2, 1, 0], "further_charges_may_be_stable": true, "transition_levels": [{"charges": "+6/+5", "above_valence_band_eV": 1.53, "below_conduction_band_eV": 4.13}, {"charges": "+5/+4", "above_valence_band_eV": 1.73, "below_conduction_band_eV": 3.92}, {"charges": "+4/+3", "above_valence_band_eV": 2.02, "below_conduction_band_eV": 3.63}, {"charges": "+3/+2", "above_valence_band_eV": 3.28, "below_conduction_band_eV": 2.37}, {"charges": "+2/+1", "above_valence_band_eV": 3.5, "below_conduction_band_eV": 2.15}, {"charges": "+1/0", "above_valence_band_eV": 4.33, "below_conduction_band_eV": 1.32}], "capture_of_a_carrier": {"charge_before": 2, "captures": "hole", "zero_phonon_line_eV": 3.28, "relaxation_energy_eV": 0.9, "mean_phonon_energy_meV": 61, "huang_rhys_factor": 14.9, "classical_barrier_to_nonradiative_capture_eV": 1.57, "emission_peak_if_radiative_eV": 2.38, "emission_width_at_300_K_eV": 0.61}}}, "DD-RSH-CAM": {"method": {"name": "DD-RSH-CAM supercell at one k-point, with the atoms relaxed from where r²SCAN left them after a search in PBEsol, and from the structures that were supplied afterwards, and corrected for its size, with r²SCAN's changes of energy in a larger supercell of 160 atoms", "program": "Our DFT code, after the semilocal runs in VASP 6.6.1, with our own scripts for the search, the relaxations and the size correction", "known_error": "As it's run here, against 9 measured levels of interstitials (all in Si or Ge), this method was 0.23 eV off on average, or 20% of the gap (54% at worst), and mostly too high, where guessing mid-gap is 26% off. Any that it didn't find in the gap (2) count as at its edge. That missed our pass mark, since it lacked over a fifth of the levels. It gave no value for 1 more. As it's run here, against 31 measured levels of 4d and 5d metals on a site (21 in Si or Ge), this method was 0.17 eV off on average, or 13% of the gap (32% at worst), and mostly too high, where guessing mid-gap is 25% off. Any that it didn't find in the gap (6) count as at its edge. That passed our mark. It gave no value for 2 more. The tests of the method as it's run here weren't blind: the calculation, and our rules for which values count, were refined after results on those cases had been seen, though nothing was fitted to them."}, "values": {"host_band_gap_eV": 7.08, "stable_charges": [6, 5, 4, 3, 2, 1, 0], "further_charges_may_be_stable": true, "transition_levels": [{"charges": "+6/+5", "above_valence_band_eV": 2.35, "below_conduction_band_eV": 4.73}, {"charges": "+5/+4", "above_valence_band_eV": 2.59, "below_conduction_band_eV": 4.49}, {"charges": "+4/+3", "above_valence_band_eV": 3.04, "below_conduction_band_eV": 4.04}, {"charges": "+3/+2", "above_valence_band_eV": 4.45, "below_conduction_band_eV": 2.63}, {"charges": "+2/+1", "above_valence_band_eV": 4.67, "below_conduction_band_eV": 2.41}, {"charges": "+1/0", "above_valence_band_eV": 5.49, "below_conduction_band_eV": 1.6}], "capture_of_a_carrier": {"charge_before": 4, "captures": "electron", "zero_phonon_line_eV": 4.04, "relaxation_energy_eV": 1.32, "mean_phonon_energy_meV": 62, "huang_rhys_factor": 21.4, "classical_barrier_to_nonradiative_capture_eV": 1.39, "emission_peak_if_radiative_eV": 2.72, "emission_width_at_300_K_eV": 0.74}}}}, "agreement": "The functionals r²SCAN, HSE06 and DD-RSH-CAM agree that this defect can turn positive (a donor level), and that it is stable at a charge of +6, +5, +4, +3, +2, +1 and 0. A level counts here however deep it is, and needn't dope the crystal. Further charges may be stable in each. Of the levels that can be compared, (+4/+3) differs most: r²SCAN, HSE06 and DD-RSH-CAM put it 34%, 36% and 43% of the way up their gaps, and differ by 9% of the gap. These results aren't independent: they share the structures that were supplied, the hybrids otherwise start from r²SCAN's structures and spins, or from each other's, and try no other charge, and r²SCAN takes HSE06's band edges.", "formation_energy_from_the_elements_in_mid_gap": {"about": "The guest comes from its element at 0 K, and any atom that it replaces returns to its own, so no compound limits their chemical potentials. The Fermi level is in the middle of HSE06's gap, and each method has its own lowest charge there. The elements have r²SCAN's structures and magnetic orders in each method, but for weak moments and moves worth under 0.05 eV, and any change that r²SCAN found in a larger supercell is added in each, unless the notes on HSE06 say otherwise. Unless it's noted otherwise, the r²SCAN and rev-vdW-DF2 values are VASP's, shifted by our DFT code's difference from it on single points in r²SCAN. The HSE06 value comes from the same code and supercells as its levels, with no dispersion forces. The rev-vdW-DF2 value comes from single points in VASP on r²SCAN's structures and spins, at each charge within 0.5 eV of the lowest in r²SCAN. HSE06's and rev-vdW-DF2's formation energies haven't been checked against measurements. HSE06's value rests on elemental W, and a hybrid is poorly suited to a metal with partly filled d bands.", "r²SCAN": {"program": "VASP, shifted towards our DFT code", "charge": 3, "energy_eV": 4.36}, "HSE06": {"program": "our DFT code", "charge": 3, "energy_eV": 4.19, "by_charge_with_fermi_level_at_valence_band_top_eV": {"+6": -9.57, "+5": -8.05, "+4": -6.31, "+3": -4.29, "+2": -1.01, "+1": 2.49, "0": 6.82}}, "rev-vdW-DF2": {"program": "VASP, shifted towards our DFT code", "charge": 3, "energy_eV": 4.79}, "agreement": {"on_the_sign": "they agree", "spread_eV": 0.6, "spread_as_percent_of_the_mean_size": 13}}, "explaining_quantities": {"about": "These are for the first supercell, and the charges that came out stable, except those whose energy is only an estimate. Each functional relaxes from the last one's structure, and stops once it's predicted to gain under 8 meV more (16 in r²SCAN, after its first step), so distances may be a few hundredths of an Å off its own minimum, or still the last one's. One k-point can split bonds that should be equal, by as much as 6% for a soft centre in a narrow gap, and so a splitting of that size doesn't show a real distortion. A guest's move off its site may be false too. Orbitals are Kohn–Sham ones at the supercell's one k-point, which misses the band edges, and count from that functional's own valence-band top with no correction for the cell's charge, so they aren't transition levels. The nearest atoms needn't all be bonded.", "host_band_edges_on_r²SCAN's_structure_with_the_mean_potentials_aligned": {"r²SCAN": {"valence_band_top_eV": 0.0, "conduction_band_bottom_eV": 4.67}, "HSE06": {"valence_band_top_eV": -0.74, "conduction_band_bottom_eV": 4.92}}, "host_static_permittivity_in_r²SCAN_principal_values": [12.8, 12.8, 12.8], "r²SCAN": {"moments_and_shares": "within VASP's atomic spheres", "by_charge": {"+6": {"nearest_atoms_Å": {"O": [1.92, 1.92, 1.92, 1.96, 1.96, 1.97]}, "largest_move_of_a_host_atom_Å": 0.81, "the_cell's_moment_μB": 0, "highest_filled_orbital": {"eV": -0.2, "percent_on_the_guest": 0}, "lowest_empty_orbital": {"eV": 2.42, "percent_on_the_guest": 65}}, "+5": {"nearest_atoms_Å": {"O": [1.96, 1.98, 2.0, 2.0, 2.04, 2.05]}, "largest_move_of_a_host_atom_Å": 0.7, "the_cell's_moment_μB": 1, "moment_on_the_guest_μB": 0.71, "highest_filled_orbital": {"eV": 1.74, "percent_on_the_guest": 61}, "lowest_empty_orbital": {"eV": 2.58, "percent_on_the_guest": 66}}, "+4": {"nearest_atoms_Å": {"O": [2.02, 2.02, 2.06, 2.06, 2.08, 2.08]}, "largest_move_of_a_host_atom_Å": 0.41, "the_cell's_moment_μB": 2, "moment_on_the_guest_μB": 1.41, "highest_filled_orbital": {"eV": 1.71, "percent_on_the_guest": 62}, "lowest_empty_orbital": {"eV": 2.54, "percent_on_the_guest": 74}}, "+3": {"nearest_atoms_Å": {"O": [2.13, 2.13, 2.13, 2.13, 2.13, 2.13]}, "largest_move_of_a_host_atom_Å": 0.24, "the_cell's_moment_μB": 3, "moment_on_the_guest_μB": 2.2, "highest_filled_orbital": {"eV": 1.75, "percent_on_the_guest": 72}, "lowest_empty_orbital": {"eV": 3.32, "percent_on_the_guest": 60}}, "+2": {"nearest_atoms_Å": {"O": [2.17, 2.17, 2.19, 2.19, 2.2, 2.2]}, "largest_move_of_a_host_atom_Å": 0.22, "the_cell's_moment_μB": 2, "moment_on_the_guest_μB": 1.48, "highest_filled_orbital": {"eV": 2.69, "percent_on_the_guest": 63}, "lowest_empty_orbital": {"eV": 3.26, "percent_on_the_guest": 60}}, "+1": {"nearest_atoms_Å": {"O": [2.23, 2.23, 2.23, 2.23, 2.23, 2.23]}, "largest_move_of_a_host_atom_Å": 0.15, "the_cell's_moment_μB": 1, "moment_on_the_guest_μB": 0.7, "highest_filled_orbital": {"eV": 2.74, "percent_on_the_guest": 63}, "lowest_empty_orbital": {"eV": 3.99, "percent_on_the_guest": 63}}, "0": {"nearest_atoms_Å": {"O": [2.28, 2.28, 2.28, 2.28, 2.28, 2.28], "Y": [2.77, 2.77, 2.78, 2.78, 2.78, 2.78]}, "largest_move_of_a_host_atom_Å": 0.12, "the_cell's_moment_μB": 0, "highest_filled_orbital": {"eV": 3.25, "percent_on_the_guest": 64}, "lowest_empty_orbital": {"eV": 4.92, "percent_on_the_guest": 2}}}}, "HSE06": {"moments_and_shares": "Hirshfeld's and Voronoi's, in our DFT code", "by_charge": {"+6": {"nearest_atoms_Å": {"O": [1.91, 1.91, 1.91, 1.96, 1.96, 1.96]}, "largest_move_of_a_host_atom_Å": 0.79, "the_cell's_moment_μB": 0, "highest_filled_orbital": {"eV": -0.22, "percent_on_the_guest": 0}, "lowest_empty_orbital": {"eV": 3.66, "percent_on_the_guest": 48}}, "+5": {"nearest_atoms_Å": {"O": [1.94, 1.97, 1.98, 1.98, 2.02, 2.04]}, "largest_move_of_a_host_atom_Å": 0.68, "the_cell's_moment_μB": 1, "moment_on_the_guest_μB": 0.64, "highest_filled_orbital": {"eV": 2.06, "percent_on_the_guest": 48}, "lowest_empty_orbital": {"eV": 3.92, "percent_on_the_guest": 50}}, "+4": {"nearest_atoms_Å": {"O": [2.0, 2.0, 2.04, 2.04, 2.08, 2.08]}, "largest_move_of_a_host_atom_Å": 0.43, "the_cell's_moment_μB": 2, "moment_on_the_guest_μB": 1.26, "highest_filled_orbital": {"eV": 2.09, "percent_on_the_guest": 49}, "lowest_empty_orbital": {"eV": 3.97, "percent_on_the_guest": 56}}, "+3": {"nearest_atoms_Å": {"O": [2.12, 2.12, 2.12, 2.12, 2.12, 2.12]}, "largest_move_of_a_host_atom_Å": 0.25, "the_cell's_moment_μB": 3, "moment_on_the_guest_μB": 1.99, "highest_filled_orbital": {"eV": 2.09, "percent_on_the_guest": 59}, "lowest_empty_orbital": {"eV": 4.66, "percent_on_the_guest": 42}}, "+2": {"nearest_atoms_Å": {"O": [2.16, 2.16, 2.19, 2.19, 2.19, 2.19]}, "largest_move_of_a_host_atom_Å": 0.22, "the_cell's_moment_μB": 2, "moment_on_the_guest_μB": 1.36, "highest_filled_orbital": {"eV": 3.15, "percent_on_the_guest": 52}, "lowest_empty_orbital": {"eV": 4.58, "percent_on_the_guest": 44}}, "+1": {"nearest_atoms_Å": {"O": [2.23, 2.23, 2.23, 2.23, 2.23, 2.23]}, "largest_move_of_a_host_atom_Å": 0.15, "the_cell's_moment_μB": 1, "moment_on_the_guest_μB": 0.67, "highest_filled_orbital": {"eV": 3.17, "percent_on_the_guest": 53}, "lowest_empty_orbital": {"eV": 5.22, "percent_on_the_guest": 45}}, "0": {"nearest_atoms_Å": {"O": [2.28, 2.28, 2.28, 2.28, 2.28, 2.28], "Y": [2.77, 2.77, 2.77, 2.78, 2.78, 2.78]}, "largest_move_of_a_host_atom_Å": 0.11, "the_cell's_moment_μB": 0, "highest_filled_orbital": {"eV": 3.74, "percent_on_the_guest": 52}, "lowest_empty_orbital": {"eV": 5.92, "percent_on_the_guest": 1}}}}, "DD-RSH-CAM": {"moments_and_shares": "Hirshfeld's and Voronoi's, in our DFT code", "by_charge": {"+6": {"nearest_atoms_Å": {"O": [1.89, 1.89, 1.89, 1.94, 1.94, 1.94]}, "largest_move_of_a_host_atom_Å": 0.76, "the_cell's_moment_μB": 0, "highest_filled_orbital": {"eV": -0.23, "percent_on_the_guest": 0}, "lowest_empty_orbital": {"eV": 5.39, "percent_on_the_guest": 46}}, "+5": {"nearest_atoms_Å": {"O": [1.88, 1.88, 2.0, 2.0, 2.0, 2.0]}, "largest_move_of_a_host_atom_Å": 0.63, "the_cell's_moment_μB": 1, "moment_on_the_guest_μB": 0.68, "highest_filled_orbital": {"eV": 1.88, "percent_on_the_guest": 51}, "lowest_empty_orbital": {"eV": 5.47, "percent_on_the_guest": 45}}, "+4": {"nearest_atoms_Å": {"O": [2.0, 2.0, 2.02, 2.02, 2.09, 2.09]}, "largest_move_of_a_host_atom_Å": 0.44, "the_cell's_moment_μB": 2, "moment_on_the_guest_μB": 1.33, "highest_filled_orbital": {"eV": 2.2, "percent_on_the_guest": 51}, "lowest_empty_orbital": {"eV": 5.7, "percent_on_the_guest": 55}}, "+3": {"nearest_atoms_Å": {"O": [2.11, 2.11, 2.11, 2.11, 2.11, 2.11]}, "largest_move_of_a_host_atom_Å": 0.26, "the_cell's_moment_μB": 3, "moment_on_the_guest_μB": 2.07, "highest_filled_orbital": {"eV": 2.21, "percent_on_the_guest": 60}, "lowest_empty_orbital": {"eV": 6.38, "percent_on_the_guest": 38}}, "+2": {"nearest_atoms_Å": {"O": [2.15, 2.15, 2.19, 2.19, 2.19, 2.19]}, "largest_move_of_a_host_atom_Å": 0.22, "the_cell's_moment_μB": 2, "moment_on_the_guest_μB": 1.41, "highest_filled_orbital": {"eV": 3.62, "percent_on_the_guest": 54}, "lowest_empty_orbital": {"eV": 6.33, "percent_on_the_guest": 41}}, "+1": {"nearest_atoms_Å": {"O": [2.23, 2.23, 2.23, 2.23, 2.23, 2.23]}, "largest_move_of_a_host_atom_Å": 0.14, "the_cell's_moment_μB": 1, "moment_on_the_guest_μB": 0.69, "highest_filled_orbital": {"eV": 3.65, "percent_on_the_guest": 55}, "lowest_empty_orbital": {"eV": 6.91, "percent_on_the_guest": 40}}, "0": {"nearest_atoms_Å": {"O": [2.28, 2.28, 2.28, 2.28, 2.28, 2.28], "Y": [2.76, 2.77, 2.77, 2.77, 2.77, 2.77]}, "largest_move_of_a_host_atom_Å": 0.11, "the_cell's_moment_μB": 0, "highest_filled_orbital": {"eV": 4.29, "percent_on_the_guest": 53}, "lowest_empty_orbital": {"eV": 7.39, "percent_on_the_guest": 1}}}}}, "structure": {"host": {"relaxed_in": "r²SCAN", "relaxed_by": "our DFT code", "cell": {"a": 10.609}, "sites": [["Y", "8a", 0, 0, 0], ["Y", "24d", 0.2826, 0, 0.25], ["O", "48e", 0.0983, 0.1408, 0.6299]], "starting_structure": "a measured one from the Crystallography Open Database"}, "defect_in_r²SCAN": {"supercell_vectors_Å": [[0.0, 0.0, -10.609], [0.0, 10.609, 0.0], [10.609, 0.0, 0.0]], "the_16_nearest_atoms_from_the_guest_by_charge_Å": {"+6": [["O", -1.92, 0.05, -0.04], ["O", 0.04, -1.92, -0.05], ["O", 0.05, 0.04, 1.92], ["O", -0.11, 1.96, -0.11], ["O", 0.12, -0.12, -1.96], ["O", 1.96, 0.11, 0.12], ["Y", -1.45, 1.63, -1.95], ["Y", 1.96, -1.45, -1.64], ["Y", 1.63, 1.95, 1.46], ["Y", -1.71, -1.7, 1.71], ["O", -2.79, -2.71, 0.15], ["O", -0.15, -2.79, 2.71], ["O", -2.71, -0.14, 2.79], ["O", 0.18, 2.66, -2.99], ["O", 2.99, 0.18, -2.66], ["O", 2.66, 3.0, -0.17]], "+5": [["O", 0.14, 0.1, 1.95], ["O", -1.98, 0.12, -0.11], ["O", 0.1, -1.99, -0.14], ["O", 0.13, -0.11, -1.99], ["O", -0.14, 2.03, -0.11], ["O", 2.05, 0.1, 0.14], ["Y", -1.63, -1.64, 1.6], ["Y", 1.97, -1.42, -1.62], ["Y", 1.64, 1.97, 1.4], ["Y", -1.42, 1.63, -1.97], ["O", -2.67, -0.14, 2.76], ["O", -0.13, -2.78, 2.67], ["O", -2.78, -2.69, 0.1], ["Y", -1.26, 1.46, 3.54], ["Y", 1.47, -3.56, 1.25], ["O", 0.2, 3.02, 2.7]], "+4": [["O", -0.81, -1.22, 1.39], ["O", 0.82, 1.23, -1.39], ["O", -1.39, -0.9, -1.22], ["O", 1.39, 0.9, 1.22], ["O", -1.23, 1.4, 0.93], ["O", 1.23, -1.4, -0.93], ["Y", -0.27, -2.93, -0.03], ["Y", 0.28, 2.93, 0.04], ["Y", 2.93, 0.0, -0.28], ["Y", -2.93, 0.0, 0.28], ["Y", 0.02, -0.3, -2.93], ["Y", -0.02, 0.31, 2.93], ["O", -1.31, 3.76, -1.15], ["O", -1.16, 1.3, -3.76], ["O", 1.16, -1.3, 3.76], ["O", 1.31, -3.76, 1.15]], "+3": [["O", -1.42, -1.01, -1.22], ["O", 1.42, 1.01, 1.22], ["O", -1.01, -1.22, 1.42], ["O", -1.22, 1.42, 1.02], ["O", 1.22, -1.42, -1.02], ["O", 1.01, 1.23, -1.42], ["Y", -0.31, -2.89, -0.02], ["Y", 0.31, 2.89, 0.02], ["Y", -0.02, 0.31, 2.89], ["Y", 0.02, -0.31, -2.89], ["Y", 2.89, 0.02, -0.31], ["Y", -2.89, -0.02, 0.31], ["O", -3.74, 1.15, -1.3], ["O", 3.74, -1.15, 1.3], ["O", -1.3, 3.74, -1.16], ["O", 1.3, -3.74, 1.15]], "+2": [["O", -1.24, 1.44, 1.04], ["O", 1.24, -1.45, -1.04], ["O", -1.47, -1.08, -1.22], ["O", 1.47, 1.08, 1.22], ["O", 1.09, 1.25, -1.44], ["O", -1.09, -1.25, 1.44], ["Y", 0.01, -0.31, -2.8], ["Y", -0.01, 0.31, 2.8], ["Y", 0.33, 2.85, 0.01], ["Y", -0.33, -2.85, -0.01], ["Y", 2.87, 0.03, -0.32], ["Y", -2.87, -0.03, 0.32], ["O", -1.16, 1.3, -3.73], ["O", 1.16, -1.3, 3.73], ["O", -3.73, 1.15, -1.3], ["O", 3.73, -1.15, 1.3]], "+1": [["O", -1.25, 1.48, 1.12], ["O", 1.25, -1.48, -1.11], ["O", 1.11, 1.25, -1.48], ["O", -1.11, -1.25, 1.48], ["O", -1.48, -1.11, -1.25], ["O", 1.48, 1.11, 1.25], ["Y", 0.32, 2.8, 0.02], ["Y", -0.32, -2.8, -0.02], ["Y", 0.02, -0.32, -2.8], ["Y", -0.02, 0.32, 2.8], ["Y", 2.8, 0.02, -0.32], ["Y", -2.8, -0.02, 0.32], ["O", -1.3, 3.73, -1.16], ["O", 1.3, -3.73, 1.16], ["O", -3.73, 1.16, -1.3], ["O", 3.73, -1.16, 1.3]], "0": [["O", 1.5, 1.18, 1.24], ["O", -1.24, 1.5, 1.18], ["O", -1.18, -1.24, 1.5], ["O", 1.24, -1.5, -1.18], ["O", 1.18, 1.24, -1.51], ["O", -1.51, -1.18, -1.24], ["Y", 0.01, 0.3, 2.75], ["Y", 2.76, -0.01, -0.31], ["Y", 0.3, 2.76, -0.02], ["Y", -0.3, -2.76, 0.01], ["Y", -2.76, 0.01, 0.3], ["Y", -0.02, -0.3, -2.76], ["O", 3.74, -1.17, 1.3], ["O", 1.17, -1.3, 3.74], ["O", 1.3, -3.74, 1.17], ["O", -1.31, 3.74, -1.17]]}}}, "notes": {"on all the methods": ["Charges from +6 to 0 were calculated, in a supercell of 80 atoms whose images lie 10.6 Å apart. There, at one mean-value k-point, away from Γ, VASP relaxed 116 defect structures with PBEsol, and then, with r²SCAN, the best at each charge that the defect held. A relaxation stops, often at its first step in the second functional, once it is predicted to gain under 4 meV more in the first or 8 meV in the second (16 after its first step), and that gain is counted. One that runs out of steps may have up to 50 meV left. The size correction (after Kumagai and Oba) uses a static permittivity of 12.8. Of the structures in PBEsol, 84 began from random places, at charges of +6, +5, +4, +3, +2, +1 and 0. Where PBEsol left other forms near the best there, the lowest few were relaxed in r²SCAN too. That stage found no clearly lower state that is counted. Since the first supercell's size can decide between close structures, three more of them, at charges of +6 and +5, were relaxed in r²SCAN in a larger one too. So were two that came of relaxing a winner's structure at a nearby charge in the first supercell, at charges of +4 and +3. For the charge +6 such a structure lies 0.69 eV (12% of HSE06's gap) below the earlier choice there, and 0.14 eV below it in the first supercell. It takes that one's place in both cells. For the charge +5 such a structure lies 0.30 eV (5% of HSE06's gap) below the earlier choice there, and 0.16 eV above it in the first supercell. It takes that one's place in both cells. Unless it was supplied later, a structure that was replaced didn't go on to the hybrids, in which it could be the lower. After all that, one more structure was supplied, since other runs of ours suggested a lower state or a further stable charge. At +5 there was one from an earlier pass of this study, which the present one had replaced or dropped. That one was relaxed in r²SCAN in the first supercell and, if it was sound there, in the larger one, which decides. At +5 it gave no clearly lower state that is counted in r²SCAN.", "But for what was supplied, only its likeliest places and some random ones were calculated, so a lower one may have been missed.", "A guest that takes a host atom's site, and leaves that atom between the others, can count as this defect too, but the search often misses such forms. The values aren't compared with those of the two as separate defects, which may cost less.", "Only the nearest neighbours are listed, so longer bonds may be left out.", "Every value leaves out spin–orbit coupling, which in r²SCAN hardly changes the host's gap. It is strong in the 5d shell of W, so any level or spin that involves that shell is less sure.", "The host was relaxed with its symmetry kept. On a coarser k-mesh that both codes took, VASP's gap with the supercell's PAW files differs from our DFT code's in HSE06 by −0.007 eV (−0.1%), and in DD-RSH-CAM by −0.018 eV (−0.3%).", "DD-RSH-CAM's share of exact exchange comes from the electronic permittivity in r²SCAN, and wasn't made self-consistent. Fitted to the screening in the random-phase approximation on r²SCAN's bands, its inverse range is 1.37 Å⁻¹.", "The search can still miss a lower structure. In 91 settled defects of a random sample, twelve further random starting structures at each charge that they held lowered the least energy at some Fermi level by over 0.1 eV in 11, in r²SCAN's first supercell. The median of those falls was 0.4 eV (17% of the gap), and the largest 1.9 eV. Counting unstable charges too, 27 of 424 states fell by over 0.1 eV. This record's values include no such further random structures.", "To scale any error here, 0.1 eV is 1.8% of this crystal's gap in HSE06. The tests and other runs of ours that the methods' notes cite mostly used earlier builds of the programs."], "on r²SCAN": ["Aligned by the mean electrostatic potential, HSE06's valence-band top lies 0.74 eV below r²SCAN's, and its conduction-band bottom 0.24 eV above r²SCAN's, whose gap is 4.67 eV with the supercell's settings. Unless it is said below, a deep level stays put while those edges move, so its depth changes by that edge's shift.", "With r²SCAN, VASP also relaxed the states that are stable or nearly so in a larger supercell, of 160 atoms whose images lie 15.0 Å apart, and corrected them likewise. That changed their energies by −0.22 eV at +6, −0.23 eV at +5, +0.07 eV at +4, +0.03 eV at +3, 0.00 eV at +2, −0.02 eV at +1 and −0.04 eV at 0. The results include those changes, while the structures and the relaxation that follows a capture are the first cell's. Any other charge takes the change of the nearest one that was repeated, or of that one's earlier structure where the larger cell chose another. Counting from the valence-band top, and with the structures that the larger cell chose, the first cell alone gave (+6/+5) at 1.51 eV; (+5/+4) at 1.55 eV; (+4/+3) at 1.96 eV; (+3/+2) at 3.16 eV; (+2/+1) at 3.38 eV; (+1/0) at 4.26 eV. A still larger cell might move (+5/+4) by up to as much again, either way.", "At a charge of +4, with two unpaired electrons and 76% of the atoms' spin on one W, it has 6 O at 2.02 to 2.08 Å. At a charge of +3, with three unpaired electrons and 79% of the atoms' spin on one W, it has 6 O at 2.13 Å. At a charge of +5, with one unpaired electron and 74% of the atoms' spin on one W, it has 6 O at 1.96 to 2.05 Å. At a charge of +2, with two unpaired electrons and 79% of the atoms' spin on one W, it has 6 O at 2.19 Å. At a charge of +6, it has 6 O at 1.92 to 1.97 Å, and one Y atom has moved 0.8 Å away from it.", "At a charge of +2 the defect can capture a hole from the valence-band top, which frees 3.14 eV. The atoms then move, by 1.6 amu^½ Å in mass-weighted distance, and give 0.87 eV to phonons, so the emission peaks at 2.27 eV. Of that relaxation, 0.35 eV is the correction for the cell's size, mostly for the ions' polarisation beyond it. The motion and its forces are only those within the cell. By the forces that set off that motion, the phonons' mean energy is 60 meV, and so the Huang–Rhys factor is 15. That makes the band 0.53 eV wide at half its height in the cold, and 0.59 eV at 300 K. The two states' parabolas cross 1.5 eV up, which is the classical barrier to capture without light. Any error in HSE06's gap passes into these energies. Stiff modes rule the phonons' mean energy, so the Huang–Rhys factor is a lower bound. This isn't the light of a transition within W's own d or f shells, which wasn't calculated. The hole is taken from its band's edge, though by this method it first traps itself in this crystal, by 0.51 eV, which would lower the zero-phonon line by as much. In our tests of an earlier version of this method in GaN, emission peaks were 0.15 to 0.9 eV too low, or 4 to 26% of its gap.", "Where W has a partly filled d or f shell, its levels are less sure, since r²SCAN misplaces such a shell. No run was made at a negative charge, since the search stops where PBEsol shows no level of the defect's own for more electrons, so such a state isn't ruled out. At a charge of +6 the correction for the cell's size is 5.7 eV. It takes the charge as a point, and hasn't been tested here at so high a charge, so what rests on that state is less sure than usual.", "With the Fermi level less than 1.58 eV above the valence-band top its energy is below zero, so it would form until it had pushed the Fermi level back.", "The size correction reaches 5.7 eV in the first supercell, so the energy at a charge of +6, +5, +4 and +3 is less sure. The charges +4 and +2 are stable by 0.11 eV at most, which is within this method's error, so they may not all be stable. Its structure at a charge of +1 and 0 isn't described here, and may differ by bonds that are broken or made. HSE06 often makes so wide a gap too narrow, by a few tenths of an eV or, in the widest, by over 2 eV, so levels may lie further from one edge or both than is given, and one just inside the true gap may be missed. The edges' error also passes into the formation energies of charged states, and of those with a shallow or localised carrier.", "The chemical potentials rest on energies at 0 K in r²SCAN, by our DFT code, of the elements, the host and any competing phases, each relaxed within its symmetry and searched for lower magnetic states in small cells. Those phases were picked from lists of known and predicted crystals by earlier calculations and learned potentials' estimates, so one may have been missed. Unmeasured cells that seem to be only the host with a little of the guest weren't counted."], "on HSE06": ["Our DFT code then relaxed the perfect cell and eight of the defect's structures in HSE06, on the same lattice. The perfect cell's atoms hardly moved. The valence-band top and the gap of 5.65 eV are HSE06's by our DFT code for the crystal's own cell, whose atoms were relaxed likewise, but on a k-mesh and with its symmetry kept. That hardly changed the gap.", "At each structure's end our DFT code searched for a lower electronic state, with the net spin free. The atoms were held in that search, so it can miss a state that is lower only once they have moved. For the states that count it found none more than 0.03 eV lower.", "Last, this hybrid relaxed the defect straight from each supplied structure. At +5 that gave no clearly lower state that is counted.", "With r²SCAN, VASP also relaxed the states that are stable or nearly so in a larger supercell, of 160 atoms whose images lie 15.0 Å apart, and corrected them likewise. That changed their energies by −0.22 eV at +6, −0.23 eV at +5, +0.07 eV at +4, +0.03 eV at +3, 0.00 eV at +2, −0.02 eV at +1 and −0.04 eV at 0. HSE06 wasn't run in that cell, and its energies at those charges are given the same changes. A still larger cell might move a level by up to as much again, either way. Any other charge takes the change of the nearest one that was repeated, or of that one's earlier structure where the larger cell chose another.", "As the Fermi level rises through the gap, the defect's charge goes from +6 to +5, then +4, then +3, then +2, then +1, then 0. (+6/+5) lies 1.53 eV above the valence-band top and 4.13 eV below the conduction-band bottom. (+5/+4) lies 1.73 eV above the valence-band top and 3.92 eV below the conduction-band bottom. (+4/+3) lies 2.02 eV above the valence-band top and 3.63 eV below the conduction-band bottom. (+3/+2) lies 3.28 eV above the valence-band top and 2.37 eV below the conduction-band bottom. (+2/+1) lies 3.50 eV above the valence-band top and 2.15 eV below the conduction-band bottom. (+1/0) lies 4.33 eV above the valence-band top and 1.32 eV below the conduction-band bottom. No negative state was found to be stable in the gap.", "Counting from the valence-band top, the study from r²SCAN's energies, in the same gap, has (+6/+5) at 1.50 eV; (+5/+4) at 1.86 eV; (+4/+3) at 1.92 eV; (+3/+2) at 3.14 eV; (+2/+1) at 3.36 eV; (+1/0) at 4.24 eV.", "At a charge of +4, with two unpaired electrons and 63% of the atoms' spin on one W, it has 6 O at 2.00 to 2.08 Å. At a charge of +5, with one unpaired electron and 64% of the atoms' spin on one W, it has 6 O at 1.94 to 2.04 Å. At a charge of +3, with three unpaired electrons and 66% of the atoms' spin on one W, it has 6 O at 2.12 Å. At a charge of +6, it has 6 O at 1.91 to 1.96 Å, and one Y atom has moved 0.8 Å away from it. At a charge of +2, with two unpaired electrons and 68% of the atoms' spin on one W, it has 6 O at 2.16 to 2.19 Å.", "The defect's own relaxation in HSE06 gained 0.05 eV at +6, 0.04 eV at +5, 0.04 eV at +4, 0.01 eV at +3, 0.01 eV at +2, 0.01 eV at +1 and 0.01 eV at 0.", "At a charge of +2 the defect can capture a hole from the valence-band top, which frees 3.28 eV. The atoms then move, by 1.7 amu^½ Å in mass-weighted distance, and give 0.90 eV to phonons, so the emission peaks at 2.38 eV. Of that relaxation, 0.39 eV is the correction for the cell's size, mostly for the ions' polarisation beyond it. The motion and its forces are only those within the cell. By the forces that set off that motion, the phonons' mean energy is 61 meV, and so the Huang–Rhys factor is 15. That makes the band 0.55 eV wide at half its height in the cold, and 0.61 eV at 300 K. The two states' parabolas cross 1.6 eV up, which is the classical barrier to capture without light. Any error in HSE06's gap passes into these energies. Stiff modes rule the phonons' mean energy, so the Huang–Rhys factor is a lower bound. This isn't the light of a transition within W's own d or f shells, which wasn't calculated. This hybrid's light, as it's calculated here, wasn't checked against measurement.", "Where W has a partly filled d or f shell, its levels are less sure, since its starting structures and spins come mostly from semilocal functionals, and a hybrid too can misplace such a shell. No run was made at a negative charge, since the search stops where PBEsol shows no level of the defect's own for more electrons, so such a state isn't ruled out. At a charge of +6 the correction for the cell's size is 4.8 eV. It takes the charge as a point, and hasn't been tested here at so high a charge, so what rests on that state is less sure than usual.", "The charges +5 and +2 are stable by 0.11 eV at most, which is within this method's error, so they may not all be stable. HSE06 often makes so wide a gap too narrow, by a few tenths of an eV or, in the widest, by over 2 eV, so levels may lie further from one edge or both than is given, and one just inside the true gap may be missed."], "on DD-RSH-CAM": ["Our DFT code then relaxed the perfect cell and eight of the defect's structures in DD-RSH-CAM, on the same lattice. The perfect cell's atoms moved by up to 0.01 Å, which gained 0.03 eV, and the defect's structures were given the same moves beforehand. The valence-band top and the gap of 7.08 eV are DD-RSH-CAM's by our DFT code for the crystal's own cell, whose atoms were relaxed likewise, but on a k-mesh and with its symmetry kept. That hardly changed the gap. DD-RSH-CAM's share of exact exchange falls from 100% at short range to 27% at long range, which is the inverse of the crystal's electronic permittivity, and is half way between at 0.3 Å.", "At each structure's end our DFT code searched for a lower electronic state, with the net spin free. The atoms were held in that search, so it can miss a state that is lower only once they have moved. For the states that count it found none more than 0.03 eV lower.", "Last, this hybrid relaxed the defect straight from each supplied structure. At +5 that gave the state that counts, whose gain on relaxing is from there.", "With r²SCAN, VASP also relaxed the states that are stable or nearly so in a larger supercell, of 160 atoms whose images lie 15.0 Å apart, and corrected them likewise. That changed their energies by −0.22 eV at +6, −0.23 eV at +5, +0.07 eV at +4, +0.03 eV at +3, 0.00 eV at +2, −0.02 eV at +1 and −0.04 eV at 0. DD-RSH-CAM wasn't run in that cell, and its energies at those charges are given the same changes. A still larger cell might move a level by up to as much again, either way. Any other charge takes the change of the nearest one that was repeated, or of that one's earlier structure where the larger cell chose another. But the hybrid's state takes +0.24 eV at +5 instead, which is r²SCAN's change for another of its structures or spins.", "As the Fermi level rises through the gap, the defect's charge goes from +6 to +5, then +4, then +3, then +2, then +1, then 0. (+6/+5) lies 2.35 eV above the valence-band top and 4.73 eV below the conduction-band bottom. (+5/+4) lies 2.59 eV above the valence-band top and 4.49 eV below the conduction-band bottom. (+4/+3) lies 3.04 eV above the valence-band top and 4.04 eV below the conduction-band bottom. (+3/+2) lies 4.45 eV above the valence-band top and 2.63 eV below the conduction-band bottom. (+2/+1) lies 4.67 eV above the valence-band top and 2.41 eV below the conduction-band bottom. (+1/0) lies 5.49 eV above the valence-band top and 1.60 eV below the conduction-band bottom. No negative state was found to be stable in the gap.", "Counting from the valence-band top, the study from r²SCAN's energies, in HSE06's gap of 5.7 eV, has (+6/+5) at 1.50 eV; (+5/+4) at 1.86 eV; (+4/+3) at 1.92 eV; (+3/+2) at 3.14 eV; (+2/+1) at 3.36 eV; (+1/0) at 4.24 eV. That puts (+6/+5) 4.15 eV, (+5/+4) 3.79 eV, (+4/+3) 3.74 eV, (+3/+2) 2.52 eV, (+2/+1) 2.30 eV and (+1/0) 1.41 eV below HSE06's conduction-band bottom.", "At a charge of +4, with two unpaired electrons and 67% of the atoms' spin on one W, it has 6 O at 2.00 to 2.09 Å. At a charge of +5, with one unpaired electron and 66% of the atoms' spin on one W, it has 6 O at 1.88 to 2.00 Å. At a charge of +3, with three unpaired electrons and 69% of the atoms' spin on one W, it has 6 O at 2.11 Å. At a charge of +6, it has 6 O at 1.89 to 1.94 Å, and one Y atom has moved 0.8 Å away from it. At a charge of +2, with two unpaired electrons and 70% of the atoms' spin on one W, it has 6 O at 2.15 to 2.19 Å.", "The defect's own relaxation in DD-RSH-CAM gained 0.24 eV at +6, 0.00 eV at +5, 0.09 eV at +4, 0.04 eV at +3, 0.02 eV at +2, 0.01 eV at +1 and 0.01 eV at 0.", "At a charge of +4 the defect can capture an electron from the conduction-band bottom, which frees 4.04 eV. The atoms then move, by 2.6 amu^½ Å in mass-weighted distance, and give 1.32 eV to phonons, so the emission peaks at 2.72 eV. Of that relaxation, 0.32 eV is the correction for the cell's size, mostly for the ions' polarisation beyond it. The motion and its forces are only those within the cell. By the forces that set off that motion, the phonons' mean energy is 62 meV, and so the Huang–Rhys factor is 21. That makes the band 0.67 eV wide at half its height in the cold, and 0.74 eV at 300 K. The two states' parabolas cross 1.4 eV up, which is the classical barrier to capture without light. Any error in DD-RSH-CAM's gap passes into these energies. Stiff modes rule the phonons' mean energy, so the Huang–Rhys factor is a lower bound. This isn't the light of a transition within W's own d or f shells, which wasn't calculated. This hybrid's light, as it's calculated here, wasn't checked against measurement.", "Where W has a partly filled d or f shell, its levels are less sure, since its starting structures and spins come mostly from semilocal functionals, and a hybrid too can misplace such a shell. No run was made at a negative charge, since the search stops where PBEsol shows no level of the defect's own for more electrons, so such a state isn't ruled out. At a charge of +6 the correction for the cell's size is 4.9 eV. It takes the charge as a point, and hasn't been tested here at so high a charge, so what rests on that state is less sure than usual.", "The charges +5 and +2 are stable by 0.12 eV at most, which is within this method's error, so they may not all be stable. In our tests on oxides of Zn, Cd or main-group metals, DD-RSH-CAM's gap was usually wider than the measured one, in nine of them by 0.7 eV on average. So this gap may be too wide, and levels may lie nearer one edge or both than is given."]}, "run_times": ["HSE06 single point, with a search for lower states, in our DFT code, 2 runs (80 to 81 atoms): 388 to 988 s each on 8 vCPUs (AMD EPYC, Intel Xeon).", "HSE06 relaxation, with a search for lower states, in our DFT code, 9 runs (80 to 81 atoms): 232 to 4,218 s each on 8 vCPUs (AMD EPYC, Intel Xeon).", "HSE06 band edges of the host in our DFT code (40 atoms): 54 s on 16 vCPUs (AMD EPYC).", "HSE06 relaxation of the host's own cell in our DFT code (40 atoms): 318 s on 8 vCPUs (Intel Xeon).", "HSE06 band edges of the host in our DFT code (40 atoms): 151 s on 8 vCPUs (Intel Xeon).", "DD-RSH-CAM single point, with a search for lower states, in our DFT code, 2 runs (80 to 81 atoms): 528 to 1,064 s each on 8 vCPUs (AMD EPYC, Intel Xeon).", "DD-RSH-CAM relaxation, with a search for lower states, in our DFT code, 9 runs (80 to 81 atoms): 414 to 4,510 s each on 8 vCPUs (AMD EPYC, Intel Xeon).", "DD-RSH-CAM band edges of the host in our DFT code (40 atoms): 93 s on 16 vCPUs (AMD EPYC).", "DD-RSH-CAM relaxation of the host's own cell in our DFT code (40 atoms): 278 s on 8 vCPUs (AMD EPYC).", "DD-RSH-CAM band edges of the host in our DFT code (40 atoms): 675 s on 8 vCPUs (Intel Xeon).", "HSE06 single point of a reference in our DFT code (1 atoms): 19 s on 8 vCPUs (AMD EPYC).", "r²SCAN single point, with a search for lower states, in our DFT code, 8 runs (80 to 81 atoms): 51 to 379 s each on 8 vCPUs (AMD EPYC, Intel Xeon).", "r²SCAN single point of a reference in our DFT code (1 atoms): 4 s on 8 vCPUs (AMD EPYC).", "G₀W₀ of the host in our DFT code (40 atoms): 73 s on 16 vCPUs (Intel Xeon).", "G₀W₀ of a doped supercell in our DFT code, 2 runs (81 atoms): 77 to 96 s each on 16 vCPUs (Intel Xeon)."]}